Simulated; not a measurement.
{"formula": "RbCuO", "space_group": "I4/mmm", "property": "infrared spectrum", "method": {"name": "r²SCAN, from the harmonic vibrations at Γ and the Born charges", "program": "dft", "known_error": "In our tests of r²SCAN on 200 measured infrared and Raman lines of 41 crystals, half of the frequencies were within 1.6% and nine in ten within 7%, soft ones worst, but no intensity was compared with a measurement."}, "notes": ["Only a few kinds of bond are examined in naming a mode's motion, so it may also stretch others.", "The lines are at their harmonic, transverse frequencies. Stability away from Γ wasn't calculated. Intensities are areas, averaged over directions and for a mole of the formula as it's written. A relative one has the largest as 100, and is null where symmetry forbids the line. Brackets give the direction of the field that is absorbed. Only the main shares of the kinetic energy are given.", "The remaining notes are on the crystal's structure and ground state.", "r²SCAN puts Cu's and Ag's filled d levels too high, so such a compound's gap is typically 0.8 to 1.5 eV too narrow, and can close."], "values": {"infrared_active_lines": 7, "strongest_line_cm-1": 604, "its_intensity_km_per_mol": 369, "total_intensity_km_per_mol": 511, "highest_polar_longitudinal_frequency_cm-1": 635, "lines": [{"frequency_cm-1": 49, "symmetry": "Eg", "relative_intensity": null, "raman_active": true, "kinetic_energy": "Rb 50%, Cu 38%"}, {"frequency_cm-1": 59, "symmetry": "A2g", "relative_intensity": null, "raman_active": false, "kinetic_energy": "Rb 76%, Cu 16%"}, {"frequency_cm-1": 63, "symmetry": "B1g", "relative_intensity": null, "raman_active": true, "kinetic_energy": "Rb 92%"}, {"frequency_cm-1": 76, "symmetry": "Eu (⊥ c)", "relative_intensity": 2, "raman_active": false, "kinetic_energy": "Rb 88%"}, {"frequency_cm-1": 84, "symmetry": "B2g", "relative_intensity": null, "raman_active": true, "kinetic_energy": "Rb 69%, Cu 31%"}, {"frequency_cm-1": 91, "symmetry": "A2g", "relative_intensity": null, "raman_active": false, "kinetic_energy": "Cu 52%, Rb 24%, O 24%", "motion": "turns Cu₄O₄ groups"}, {"frequency_cm-1": 98, "symmetry": "B2u", "relative_intensity": null, "raman_active": false, "kinetic_energy": "Rb 91%"}, {"frequency_cm-1": 99, "symmetry": "A1g", "relative_intensity": null, "raman_active": true, "kinetic_energy": "Rb 100%"}, {"frequency_cm-1": 103, "symmetry": "Eu (⊥ c)", "relative_intensity": 15, "raman_active": false, "kinetic_energy": "Rb 59%, Cu 35%"}, {"frequency_cm-1": 109, "symmetry": "A2u (∥ c)", "relative_intensity": 9, "raman_active": false, "kinetic_energy": "Cu 49%, Rb 47%"}, {"frequency_cm-1": 112, "symmetry": "Eg", "relative_intensity": null, "raman_active": true, "kinetic_energy": "Rb 49%, Cu 47%"}, {"frequency_cm-1": 117, "symmetry": "B2g", "relative_intensity": null, "raman_active": true, "kinetic_energy": "Cu 69%, Rb 31%", "motion": "bends Cu₄O₄ groups"}, {"frequency_cm-1": 130, "symmetry": "B1u", "relative_intensity": null, "raman_active": false, "kinetic_energy": "Cu 100%", "motion": "bends Cu₄O₄ groups"}, {"frequency_cm-1": 149, "symmetry": "B1g", "relative_intensity": null, "raman_active": true, "kinetic_energy": "Cu 61%, O 31%", "motion": "bends Cu₄O₄ groups"}, {"frequency_cm-1": 166, "symmetry": "B2u", "relative_intensity": null, "raman_active": false, "kinetic_energy": "O 91%", "motion": "bends Cu₄O₄ groups"}, {"frequency_cm-1": 175, "symmetry": "A1g", "relative_intensity": null, "raman_active": true, "kinetic_energy": "Cu 100%", "motion": "bends Cu₄O₄ groups"}, {"frequency_cm-1": 192, "symmetry": "Eu (⊥ c)", "relative_intensity": 2, "raman_active": false, "kinetic_energy": "Cu 86%", "motion": "bends Cu₄O₄ groups"}, {"frequency_cm-1": 232, "symmetry": "Eg", "relative_intensity": null, "raman_active": true, "kinetic_energy": "O 84%", "motion": "bends Cu₄O₄ groups"}, {"frequency_cm-1": 275, "symmetry": "A2u (∥ c)", "relative_intensity": 10, "raman_active": false, "kinetic_energy": "O 86%", "motion": "bends Cu₄O₄ groups"}, {"frequency_cm-1": 524, "symmetry": "Eu (⊥ c)", "relative_intensity": 0, "raman_active": false, "kinetic_energy": "O 100%", "motion": "stretches Cu–O"}, {"frequency_cm-1": 540, "symmetry": "B2g", "relative_intensity": null, "raman_active": true, "kinetic_energy": "O 100%", "motion": "stretches Cu–O"}, {"frequency_cm-1": 557, "symmetry": "A2g", "relative_intensity": null, "raman_active": false, "kinetic_energy": "O 68%, Cu 32%", "motion": "stretches Cu–O antisymmetrically"}, {"frequency_cm-1": 567, "symmetry": "A1g", "relative_intensity": null, "raman_active": true, "kinetic_energy": "O 100%", "motion": "stretches Cu–O symmetrically"}, {"frequency_cm-1": 604, "symmetry": "Eu (⊥ c)", "relative_intensity": 100, "raman_active": false, "kinetic_energy": "O 70%, Cu 30%", "motion": "stretches Cu–O"}, {"frequency_cm-1": 606, "symmetry": "B1g", "relative_intensity": null, "raman_active": true, "kinetic_energy": "O 66%, Cu 34%", "motion": "stretches Cu–O"}]}, "structure": {"cell": {"a": 9.477, "c": 5.822}, "sites": [["Rb", "8i", 0.3047, 0, 0], ["Cu", "8h", 0.3645, 0.3645, 0], ["O", "8j", 0.2286, 0.5, 0]], "relaxed_in": "r²SCAN", "starting_structure": "a calculated one from the Materials Project"}, "ground_state": {"method": "r²SCAN", "program": "dft", "energy_above_hull_meV_per_atom": 0, "magnetic_order": "none"}, "notes_on_the_results": {"notes": ["By symmetry, the optical modes are 3A1g + 3B1g + 3B2g + 3Eg, seen in Raman spectra alone; 2A2u + 5Eu, seen in infrared spectra alone; and 3A2g + B1u + 2B2u, seen in neither.", "The Born charges, as means over directions and each element's atoms, are 1.26 for Rb, 0.19 for Cu and −1.45 for O. A line's dipole needn't follow from the mean Born charges, since their principal values run from −0.48 to 1.47 for Cu and from −1.87 to −0.87 for O.", "The remaining notes are on the crystal's structure and ground state.", "The crystal's relaxation began in space group I-4m2 with 12 atoms in the primitive cell, and ended within 0.03 Å of the higher symmetry of space group I4/mmm."]}, "run_times": {"this_property": ["r²SCAN DFPT Γ-point phonons, permittivity and Born charges with their ground state (12 atoms, 81 k-points, further k-points of its own for the field's response): 62 s on 16 vCPUs (Intel Xeon)."]}}